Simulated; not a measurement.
{"formula": "MgZnSe2", "space_group": "Cm", "property": "point defect", "of": {"defect": "Li on Mg's site", "site": ["Mg", "2a", 0, 0, 0]}, "method": {"name": "HSE06 supercell at one k-point, with the atoms held where r²SCAN+rVV10 left them after a search in PBEsol, and corrected for its size", "program": "VASP 6.6.1, with our DFT code for the band gap and the permittivities, and pydefect 0.10.1 for the correction", "known_error": "Only two deep acceptors' levels were checked, which were 0.06 and 0.13 eV deeper than measured; it binds localised holes less deeply than our study in r²SCAN, by up to 2 eV in the widest gaps."}, "notes": ["Only the nearest neighbours are listed, so longer bonds may be left out.", "The remaining notes are on the crystal's structure and ground state.", "The gap in r²SCAN+rVV10 is typically 20 to 30% too narrow, by our tests."], "caution": "Some of these results are doubtful; see the notes after them.", "structure": {"cell": {"a": 13.558, "b": 4.078, "c": 7.106, "beta": 99.82}, "sites": [["Mg", "2a", 0, 0, 0], ["Mg", "2a", 0.2461, 0, 0.7402], ["Zn", "2a", 0.4944, 0, 0.492], ["Zn", "2a", 0.7483, 0, 0.2495], ["Se", "2a", 0.1913, 0, 0.0683], ["Se", "2a", 0.4371, 0, 0.8005], ["Se", "2a", 0.6781, 0, 0.5452], ["Se", "2a", 0.932, 0, 0.3161]], "relaxed_in": "r²SCAN+rVV10", "starting_structure": "a calculated one from the Alexandria database"}, "values": {"host_band_gap_eV": 3.0, "stable_charges": [0, -1], "further_charges_may_be_stable": true, "transition_levels": [{"charges": "0/-1", "above_valence_band_eV": null, "below_conduction_band_eV": null}]}, "ground_state": {"method": "r²SCAN+rVV10", "program": "our DFT code", "energy_above_hull_meV_per_atom": 26, "magnetic_order": "none"}, "notes_on_the_results": {"notes": ["Charges from +1 to −1 were calculated, in a supercell of 48 atoms whose images lie 10.8 Å apart. There, at one mean-value k-point, away from Γ, VASP relaxed eight defect structures with PBEsol, and then, with r²SCAN+rVV10, the best at each charge that the defect held. A relaxation stops, often at its first step in the second functional, once it is predicted to gain under 4 meV more in the first or 8 meV in the second, and that gain is counted. One that runs out of steps may have up to 50 meV left. The size correction (after Kumagai and Oba) uses a static permittivity of 7.8 to 8.1 by axis. Of two sites it is on the one that is lowest at a charge of −1, by 0.01 eV in PBEsol. Its other charges were started only there, and on another site its levels may differ.", "VASP then ran HSE06 on two of the defect's structures and on the perfect cell, with the atoms held. Those are the states that were stable in r²SCAN or might become so, and the hybrid hasn't tested any other charge. The valence-band top is the perfect cell's highest level, moved by r²SCAN's step from its k-point to the true top, and the gap of 3.0 eV is HSE06's by our DFT code.", "As the Fermi level rises through the gap, the defect's charge goes from 0 to −1. (0/−1) isn't settled: at a charge of 0, the study in r²SCAN, with self-interaction taken out, traps its hole, and the hybrid binds it less than that study does, and by under 0.6 eV if at all, on a structure from that study. It isn't known whether the defect can turn positive.", "Counting from the valence-band top, the study from r²SCAN+rVV10's energies, in the same gap, has (0/−1) at 0.66 eV. That study's energy at a charge of 0 isn't plain r²SCAN's, whose self-interaction tends to spread a carrier. The trapped hole's energy is taken from its orbital, as calculated in the same structure without that carrier.", "At a charge of −1, it has 4 Se at 2.48 to 2.51 Å, where Mg had 4 Se at 2.55 Å.", "With self-interaction taken out, the study in r²SCAN traps a hole 0.66 eV from the valence-band top, at a charge of 0. Methods can differ by half an eV or more on such a carrier, even on one structure.", "These further numbers aren't settled. A state at a charge of 0 isn't counted, since a carrier is bound less than in r²SCAN with its self-interaction taken out. If it is counted, then by HSE06's own states, at 0 and −1, (0/−1) lies 0.32 eV above the valence-band top. The energy of so spread a hole depends on the cell. At its one k-point, the perfect crystal's highest filled level lies 0.08 eV below the valence-band top, and the hole gains up to 0.11 eV by exchange with itself.", "No starting structure put a second hole into the first one's distortion, so a state with two may lie lower than any here, which would deepen its level or add one.", "HSE06 often makes so wide a gap too narrow, by a few tenths of an eV or, in the widest, by over 2 eV, so levels may lie further from one edge or both than is given, and one just inside the true gap may be missed.", "Another form of this crystal is 2 meV per atom lower, so this one may be unstable to a distortion that this supercell can't hold."]}, "run_times": {"this_property": ["Our DFT code, r²SCAN single point, 2 runs (8 atoms): 10 s (60 k-points) and 20 s (225 k-points) on 4 vCPUs (AMD EPYC).", "Our DFT code, r²SCAN single point with band energies, 3 runs (8 atoms): from 9 s (60 k-points, bands at 5 k-points) to 26 s (96 k-points, bands at 4 k-points) on 4 vCPUs, summing to 60 s.", "Our DFT code, HSE06 single point (8 atoms, 64 k-points): 33 s on 16 vCPUs (AMD EPYC).", "Our DFT code, r²SCAN DFPT Γ-point phonons, permittivity and Born charges with their ground state (8 atoms, 80 k-points, further k-points of its own for the field's response): 43 s on 16 vCPUs (AMD EPYC).", "pydefect, finite-size charge corrections, 15 runs: 2 to 3 s each on 4 vCPUs, summing to 34 s.", "Its runs, timed or not, include those on the perfect crystal, and the semilocal search for the defect's structures."]}}